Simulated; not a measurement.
{"formula": "AgVO2(SeO3)", "space_group": "Pbcm", "property": "point defect", "of": {"defect": "Ag vacancy"}, "method": {"name": "r²SCAN supercell at one k-point, searched from several starting structures in PBEsol, corrected for its size, and set against HSE06's band edges", "program": "VASP 6.6.1, with our DFT code for the band edges and the permittivity, and pydefect 0.10.1 for the correction"}, "notes": ["Only the nearest neighbours are listed, so longer bonds may be left out.", "The remaining notes are on the crystal's structure and ground state.", "r²SCAN puts Cu's and Ag's filled d levels too high, so such a compound's gap is typically 0.8 to 1.5 eV too narrow, and can close."], "caution": "Some of these results are doubtful; see the notes after them.", "structure": {"cell": {"a": 4.145, "b": 20.187, "c": 5.22}, "sites": [["Ag", "4d", 0.1274, 0.0171, 0.25], ["V", "4d", 0.0517, 0.6927, 0.25], ["Se", "4d", 0.3077, 0.3791, 0.25], ["O", "4c", 0.0403, 0.25, 0], ["O", "4d", 0.3882, 0.4607, 0.25], ["O", "4d", 0.4358, 0.6876, 0.25], ["O", "8e", 0.0384, 0.1196, 0.0046]], "relaxed_in": "r²SCAN", "starting_structure": "a calculated one from the Materials Project"}, "values": {"stable_charges": null, "transition_levels": null, "formation_energy_with_fermi_level_at_valence_band_top_eV": null, "formation_energy_with_fermi_level_in_mid_gap_eV": null}, "ground_state": {"method": "r²SCAN", "program": "our DFT code", "energy_above_hull_meV_per_atom": 0, "magnetic_order": "none"}, "notes_on_the_results": {"notes": ["By its imaginary polar vibration the perfect crystal would distort at 0 K, and these numbers are for the undistorted form.", "Charges from +1 to −1 were calculated, in a supercell of 128 atoms whose images lie 9.8 Å apart. There, at one mean-value k-point, away from Γ, VASP relaxed nine defect structures with PBEsol, and then, with r²SCAN, the best at each charge that the defect held. A relaxation stops, often at its first step in the second functional, once it is predicted to gain under 4 meV more in the first or 8 meV in the second, and that gain is counted. One that runs out of steps may have up to 50 meV left. The size correction (after Kumagai and Oba) uses a static permittivity taken as 6 to over 200 by axis. In our DFT code's perturbation theory with r²SCAN a polar vibration is imaginary, at 187i cm⁻¹, so the crystal has no static permittivity of its own, and that vibration is taken as real and very soft.", "In our DFT code's perturbation theory with r²SCAN a polar vibration at Γ is imaginary, at 187i cm⁻¹, so the crystal would distort, unless zero-point motion or heat holds it. The numbers below are for its undistorted form, and may include some of that distortion's gain. Any correction for the cell's size uses a stand-in for its permittivity. So they are printed only as calculated, and, whatever is said below, none counts as a value.", "The band edges are HSE06's, by our DFT code, 1.8 eV apart. Aligned by the mean electrostatic potential, HSE06's valence-band top lies 0.72 eV below r²SCAN's, and its conduction-band bottom 0.40 eV above r²SCAN's, whose gap is 0.70 eV with the supercell's settings. Unless it is said below, a deep level stays put while those edges move, so its depth changes by that edge's shift.", "The defect's levels aren't settled, since at a charge of +1 the whole cell rearranged. Started from the same rearrangement, the perfect supercell falls by 0.17 eV in PBEsol, so at the search's rough settings the crystal itself isn't stable.", "The study goes on without counting those runs of the defect, so none of the numbers below is settled. As the Fermi level rises through the gap, the defect's charge goes from +1 to 0, then −1. (+1/0) lies 0.67 eV above the valence-band top and 1.15 eV below the conduction-band bottom. (0/−1) lies 0.78 eV above the valence-band top and 1.04 eV below the conduction-band bottom.", "At a charge of −1, one Ag atom nearby moves 1.4 Å, to lie between two empty sites, and then has 4 O at 2.30 to 2.46 Å. At a charge of 0, with one unpaired electron and 37% of the atoms' spin on one Ag, one Ag atom nearby moves 1.4 Å, to lie between two empty sites, and then has 4 O at 2.16 to 2.32 Å. At a charge of +1, one Ag atom nearby moves 1.0 Å, to lie between two empty sites, and then has 5 O at 2.22 to 2.51 Å, while one other Ag atom moves 0.9 Å towards the site.", "Formation energy, not settled: 0.98 eV with the Fermi level in mid-gap (0.44 eV at the valence-band top and 0.07 eV at the conduction-band bottom), with a chemical potential, counted from the element at 0 K, of −0.17 eV for Ag, in equilibrium with solid AgV₃O₈ from the Materials Project, solid V₂O₃(SeO₃)₂ from the Materials Project and solid Ag₂Se from the Materials Project. By these energies the crystal can't form from O₂ at 1000 K and 1 bar (−1.10 eV for O), so the growth that needs the least of that gas is taken, whether or not it is the best.", "At a charge of 0 the defect can capture an electron from the conduction-band bottom, which frees 1.04 eV. Its luminescence isn't settled, since its levels aren't, so these numbers are only for information. The atoms then move, by 2.8 amu^½ Å in mass-weighted distance, and give 0.66 eV to phonons, so the emission peaks at 0.38 eV. Of that relaxation, 0.31 eV is the correction for the cell's size, mostly for the ions' polarisation beyond it. The motion and its forces are only those within the cell. By the forces that set off that motion, the phonons' mean energy is 58 meV, and so the Huang–Rhys factor is 11. That makes the band 0.46 eV wide at half its height in the cold, and 0.51 eV at 300 K. The two states' parabolas cross 0.05 eV up, which is the classical barrier to capture without light. Any error in HSE06's gap passes into these energies.", "At a charge of +1 at least one starting structure didn't settle, or rearranged the whole cell, and is left out. Not every starting structure settled in the search for a distortion that traps a hole at a charge of −1, so a lower state at a charge of 0 may have been missed.", "These further numbers aren't settled. Another state at a charge of +1 isn't counted, since the whole cell rearranged. If it is counted, then by r²SCAN's own states, at +1, 0 and −1, (+1/0) lies 0.77 eV above the valence-band top. A rearranged cell's energy may include the 0.17 eV that the perfect supercell gains too."], "on_the_method": {"known_error": "This sort of defect wasn't checked systematically, but donors' levels deeper than 0.1 eV were 0.4 eV from measured ones on average, and anion vacancies' 0.6 eV; formation energies were 0.5 eV off for Schottky and Frenkel pairs, nearly all in halides, and a like calculation of neutral oxygen vacancies was 0.8 eV off."}}, "run_times": {"this_property": ["Our DFT code, r²SCAN single point (32 atoms, 24 k-points): 10 s on 4 vCPUs (AMD EPYC).", "Our DFT code, HSE06 single point with band energies (32 atoms, 50 k-points, bands at 1 k-point): 3.6 min on 32 vCPUs (AMD EPYC).", "Our DFT code, r²SCAN single point with band energies (32 atoms, 50 k-points, bands at 4 k-points): 10 s on 16 vCPUs (AMD EPYC).", "Our DFT code, r²SCAN DFPT Γ-point phonons, permittivity and Born charges with their ground state (32 atoms, 96 k-points, further k-points of its own for the field's response): 6.6 min on 16 vCPUs (AMD EPYC).", "pydefect, finite-size charge corrections, 24 runs: 3 to 10 s each on 4 vCPUs, summing to 2.4 min.", "Its runs, timed or not, include those on the perfect crystal, and any on an element, but not those behind its hull of competing phases."]}}